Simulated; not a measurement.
{"formula": "MgNi4Zn", "space_group": "F-43m", "property": "magnetic ground state among collinear orders", "method": {"name": "r²SCAN", "program": "dft", "known_error": "On metals of V to Ni other than oxides and halides in our tests, it told rightly whether a magnet has a net moment or is an antiferromagnet in 82 of 96, made strong magnets' net moments 14% too large on average, and gave moments to 13 of 22 that have no magnetic order. Its competing phases and elements may have used any of our builds. Put on one zero, their energies agreed within 0.13 meV per atom in nine of ten, but about one magnetic run in fifty ended in another state."}, "caution": "Some of these results are doubtful; see the notes after them.", "structure": {"cell": {"a": 6.644}, "sites": [["Mg", "4a", 0, 0, 0], ["Ni", "16e", 0.6247, 0.6247, 0.6247], ["Zn", "4c", 0.25, 0.25, 0.25]], "relaxed_in": "r²SCAN", "starting_structure": "a calculated one from the Alexandria database"}, "values": {"magnetic_order": "none", "kind_of_order_is_decided_in_this_method": true, "net_moment_μB_per_formula_unit": 0.0, "list_of_orders": [{"order": "no moments", "energy_meV_per_magnetic_atom": 0}, {"order": "parallel spins (0.3 μB on Ni)", "energy_meV_per_magnetic_atom": 4.7}]}, "ground_state": {"method": "r²SCAN", "program": "dft", "energy_above_hull_meV_per_atom": 80}, "notes_on_the_results": {"notes": ["By their coarse meshes of k-points, the list's energies can be several meV off.", "This is the lowest state found from eight collinear starts. The list's distances and energies, per Ni, are from rougher runs with fewer k-points, on the structure relaxed from parallel spins."]}}